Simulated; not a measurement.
{"formula": "InGa7Sn2", "space_group": "Cmmm", "property": "Mössbauer parameters", "of": {"nucleus": "119Sn"}, "method": {"name": "r²SCAN", "program": "dft", "known_error": "In our tests its isomer shifts missed 27 measured ones by 0.12 mm/s on average, and its splittings were typically a quarter off, and too large for tin(II)."}, "notes": ["The parameters are for atoms at rest. Velocities are for the γ ray of 23.87 keV. The splitting has the sign of eQVzz, for the excited level's tabulated quadrupole moment Q of −132 mb (Stone, IAEA, INDC(NDS)-0833, 2021).", "The isomer shift is against CaSnO₃ or SnO₂, from the density at the nucleus by a straight line that is fitted to the measured shifts of 27 sites. How well it ranks similar crystals hasn't been tested.", "Spin–orbit coupling is left out, which can move the gradients at and beside In and Sn. In our tests it moved some heavy elements' by next to nothing, and Bi's in Bi₂Se₃ by over half.", "The remaining notes are on the crystal's structure and ground state.", "r²SCAN puts grey tin, the reference for Sn, about 0.1 eV per atom too far below white tin, the metal (against the real difference in Mehl et al., arXiv:2010.07168). So a metal's formation energy can be about 0.1 eV too high for each Sn atom, as our fit to measured intermetallics also finds, with a wide scatter. That changes its energy above the hull only where elemental Sn is a competing phase."], "structure": {"cell": {"a": 6.241, "b": 18.511, "c": 3.892}, "sites": [["In", "2a", 0, 0, 0], ["Ga", "2c", 0.5, 0, 0.5], ["Ga", "4i", 0, 0.3825, 0], ["Ga", "8q", 0.2061, 0.1069, 0.5], ["Sn", "4j", 0, 0.264, 0.5]], "relaxed_in": "r²SCAN", "starting_structure": "a calculated one from the Alexandria database"}, "values": {"sites": {"Sn": {"isomer_shift_mm_per_s": 2.75, "quadrupole_splitting_mm_per_s": -0.23, "Vzz_1e21_V_per_m2": 2.57, "asymmetry": 0.63, "Vzz_axis": "along c"}}}, "ground_state": {"method": "r²SCAN", "program": "dft", "energy_above_hull_meV_per_atom": 162, "magnetic_order": "none"}, "notes_on_the_results": {"notes": ["At Sn, a coarser mesh of k-points changes the quadrupole splitting by 0.02 mm/s.", "By Löwdin's projections, Sn's valence shell holds 1.54 s and 2.21 p electrons, of which the p orbital along the axis of Vzz holds 0.73 electrons, and the two across it 0.74 each on average. These counts move charge from anions to cations, so they compare only between sites with like neighbours, and to about 0.03 electron. In our tests an imbalance of under 0.2 electron followed the gradient poorly. In a few test crystals an s electron was worth about +3.6 mm/s of shift, and a p electron −0.4."]}, "run_times": {"this_property": ["r²SCAN single point with electric field gradients, 2 runs (10 atoms): 19 s (840 k-points) and 40 s (1,800 k-points) on 16 vCPUs (Intel Xeon).", "r²SCAN single point (10 atoms, 384 k-points): 72 s on 4 vCPUs (Intel Xeon).", "Together these used 21 vCPU-minutes."]}}